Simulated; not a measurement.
{"formula": "Ag3NbI2F6", "space_group": "C2/m", "property": "refractive index and optical absorption", "method": {"name": "r²SCAN by independent particles, moved to HSE06's gap, without excitons, local fields, phonons or spin–orbit coupling", "program": "dft", "known_error": "In our tests on 54 crystals with direct gaps over 1.2 eV, it missed the refractive index measured below the gap by 3% on average, while Abbe numbers were about a quarter too high, and absorption near the edge was often only half the measured."}, "notes": ["If p, d or f levels of I form a band edge, spin–orbit coupling mixes them, which can brighten a weak or forbidden transition, though not one that parity forbids, and can shrink the spread between polarisations.", "The onsets share the error of HSE06's gap. In our tests on nine compounds of Cu with an early transition metal, HSE06 was usually too wide, by 0.3 eV on average, and in two such oxides of Ag it was within 0.25.", "The remaining notes are on the crystal's structure and ground state.", "r²SCAN puts Cu's and Ag's filled d levels too high, so such a compound's gap is typically 1 to 2 eV too narrow, and can close."], "structure": {"cell": {"a": 14.215, "b": 7.367, "c": 4.847, "beta": 92.48}, "sites": [["Ag", "2a", 0, 0, 0], ["Ag", "4f", 0.25, 0.25, 0.5], ["Nb", "2d", 0, 0.5, 0.5], ["I", "4i", 0.1884, 0, 0.1261], ["F", "4i", 0.388, 0, 0.7033], ["F", "8j", 0.0544, 0.3149, 0.7315]], "relaxed_in": "r²SCAN", "starting_structure": "a calculated one from the Alexandria database"}, "values": {"refractive_index_at_long_wavelengths": 1.9, "electronic_permittivity": 3.61, "refractive_index_at_589_nm": 1.96, "refractive_index_at_589_nm_by_polarisation": {"at 38° from a": 1.89, "along b": 1.95, "at 40° from c": 2.02}, "birefringence_at_long_wavelengths": 0.115, "birefringence_at_589_nm": 0.127, "abbe_number": 22, "onset_of_direct_absorption_at_1_per_μm_eV": 3.49, "onset_above_band_gap_eV": 0.14, "onset_of_direct_absorption_at_10_per_μm_eV": 5.03, "direct_absorption_at_589_nm_per_μm": 0, "efficiency_of_an_ideal_solar_cell_0.5_μm_thick_by_direct_absorption_percent": 1.3}, "ground_state": {"method": "r²SCAN", "program": "dft", "energy_above_hull_meV_per_atom": 3, "magnetic_order": "none"}, "notes_on_the_results": {"notes": ["Every transition is moved up by 0.81 eV, which makes the least direct gap 3.35 eV, as in HSE06. That is also its band gap, to within 0.02 eV.", "The transition across r²SCAN's least direct gap, at Γ, is forbidden or nearly so: its Kane energy 2|p|²/m is under 0.01 eV. The first transition at that point whose mean Kane energy is 1 eV or more lies 1.47 eV higher.", "Some polarisation reaches 1 per μm at 3.44 eV, and at 3.64 eV all of them do, a spread of 0.20 eV. The first polarisation lies at 6° from a and the last perpendicular to the ab plane, 85° apart.", "Up to 10 eV, the mean ε₂, smoothed by 0.1 eV, has peaks of 0.66 at 4.1 eV, 4.7 at 6.4 eV and 7.3 at 7.9 eV.", "Spin–orbit coupling, which is left out, narrows the band gap by 0.07 eV, but hardly changes the least direct one."]}, "run_times": {"this_property": ["HSE06 single point with band energies (12 atoms, 36 k-points, bands at 4 k-points): 29 s on 16 vCPUs (Intel Xeon).", "r²SCAN single point with independent-particle optics (12 atoms, 64 k-points, 127 bands, k·p interpolation between the k-points): 84 s on 4 vCPUs (Intel Xeon).", "r²SCAN single point with independent-particle optics (12 atoms, 64 k-points, 1 k-point for the optics, 28 empty bands): 31 s on 4 vCPUs (Intel Xeon).", "Together these used 15 vCPU-minutes."]}}